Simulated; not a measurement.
{"formula": "SrLaFeVO6", "space_group": "P1", "property": "refractive index and optical absorption", "method": {"name": "r²SCAN+U by independent particles, moved to HSE06's gap, without excitons, local fields, phonons or spin–orbit coupling", "program": "dft", "known_error": "We have no test on magnets, and in our tests on 54 other crystals with direct gaps over 1.2 eV, it missed the refractive index measured below the gap by 3% on average."}, "notes": ["HSE06 can hold up moments and open a false gap in a compound that is really a metal, as many with one d electron or a mixed valence are.", "The onsets share the error of HSE06's gap. In our tests on 44 magnetic insulators of 3d metals, HSE06 missed the measured gap, mostly an edge of absorption, by 0.7 eV on average, and was usually too wide.", "The remaining notes are on the crystal's structure and ground state.", "In our tests on oxides, the gap in r²SCAN with a U missed measured ones by 0.5 eV on average, and was about as often too wide as too narrow.", "r²SCAN+U can choose the wrong magnetic order, or give one to a crystal that really has none.", "With a U, an order of the d orbitals can distort a crystal far more than it really does."], "caution": "Some of these results are doubtful; see the notes after them.", "values": {"refractive_index_at_long_wavelengths": 2.25, "electronic_permittivity": 5.07, "refractive_index_at_589_nm": 2.35, "refractive_index_at_589_nm_by_polarisation": {"nearly perpendicular to the ab plane": 2.32, "at 27° from a": 2.35, "at 28° from b": 2.39}, "birefringence_at_long_wavelengths": 0.07, "birefringence_at_589_nm": 0.071, "abbe_number": null, "onset_of_direct_absorption_at_1_per_μm_eV": 2.84, "onset_above_band_gap_eV": 0.43, "onset_of_direct_absorption_at_10_per_μm_eV": 3.29, "direct_absorption_at_589_nm_per_μm": 0, "efficiency_of_an_ideal_solar_cell_0.5_μm_thick_by_direct_absorption_percent": 7.9}, "structure": {"cell": {"a": 5.489, "b": 5.523, "c": 12.349, "alpha": 102.62, "beta": 102.44, "gamma": 91.4}, "sites": [["Sr", "1a", 0, 0, 0], ["Sr", "1a", 0.3182, 0.3299, 0.6659], ["Sr", "1a", 0.6774, 0.6669, 0.3319], ["La", "1a", 0.1796, 0.1629, 0.3323], ["La", "1a", 0.4976, 0.4984, 0.9984], ["La", "1a", 0.806, 0.8233, 0.6659], ["Fe", "1a", 0.2461, 0.747, 0.5001], ["Fe", "1a", 0.4094, 0.9124, 0.8323], ["Fe", "1a", 0.587, 0.0825, 0.1655], ["V", "1a", 0.0871, 0.5816, 0.1659], ["V", "1a", 0.7487, 0.2454, 0.4977], ["V", "1a", 0.914, 0.4121, 0.8334], ["O", "1a", 0.005, 0.5494, 0.9991], ["O", "1a", 0.0105, 0.0148, 0.4787], ["O", "1a", 0.1198, 0.6632, 0.8106], ["O", "1a", 0.1569, 0.5984, 0.3304], ["O", "1a", 0.1931, 0.1992, 0.8525], ["O", "1a", 0.3145, 0.3197, 0.1481], ["O", "1a", 0.3436, 0.8235, 0.1864], ["O", "1a", 0.3455, 0.8784, 0.6659], ["O", "1a", 0.4916, 0.9352, 0.9997], ["O", "1a", 0.4932, 0.4892, 0.5169], ["O", "1a", 0.5142, 0.9839, 0.4799], ["O", "1a", 0.6429, 0.6407, 0.8157], ["O", "1a", 0.6635, 0.2165, 0.3348], ["O", "1a", 0.6964, 0.1755, 0.8532], ["O", "1a", 0.815, 0.3518, 0.144], ["O", "1a", 0.8316, 0.2637, 0.6665], ["O", "1a", 0.8653, 0.8608, 0.1855], ["O", "1a", 0.9753, 0.5204, 0.5218]], "relaxed_in": "r²SCAN+U (U = 2.5 eV on Fe and 1 eV on V)", "starting_structure": "a calculated one from the Materials Project"}, "ground_state": {"method": "r²SCAN+U", "program": "dft", "energy_above_hull_meV_per_atom": 34, "magnetic_order": "antiferromagnetic"}, "notes_on_the_results": {"notes": ["Every transition is moved up by 1.39 eV, which makes the least direct gap 2.41 eV, as in HSE06. That is also its band gap.", "The transition across r²SCAN+U's least direct gap is forbidden or nearly so: its Kane energy 2|p|²/m is under 0.01 eV. The first transition at that point whose mean Kane energy is 1 eV or more lies 2.75 eV higher.", "Direct absorption that is under 1 per μm, but can still matter in a thick piece, begins at the least direct gap of 2.41 eV.", "Some polarisation reaches 1 per μm at 2.60 eV, and at 3.63 eV all of them do, a spread of 1.03 eV. The first polarisation lies at 50° from b and the last at 37° from b, 83° apart. In between, the strongest absorption falls back to 1.1 per μm, at 3.00 eV.", "Up to 9 eV, the mean ε₂, smoothed by 0.1 eV, has peaks of 1.2 at 3.4 eV, 7.0 at 5.5 eV and 4.9 at 7.1 eV.", "The mean index rises by 0.1013 from 656 to 486 nm, for an Abbe number of 13.4, which doesn't count, since the crystal absorbs at or near those wavelengths.", "Sunlight (AM1.5G) offers 7.4 mA/cm² above the band gap of 2.41 eV, of which a film 500 nm thick on a mirror, with no reflection at its front, absorbs 4.1. With only the radiative loss of a perfect absorber with that gap, a film's efficiency would be 7.9%. That is as uncertain as the absorption near the edge.", "The shift exceeds the gap that it corrects, so the strength of the absorption near the edge is uncertain. Where that absorption is strong, the index is uncertain too, even at long wavelengths. In a magnet one shift for all transitions is crude, and those within an ion's own shell, which colour many such crystals, are missing. r²SCAN+U misplaces the f levels of La, so the transitions from or to them are unreliable.", "The remaining notes are on the crystal's structure and ground state.", "The crystal's relaxation began in space group I-4m2 with 30 atoms in the primitive cell, and didn't keep that symmetry.", "The lowest calculated mixture of competing phases rests on the fitted energy of Fe, with which that metal's compounds are usually off by 0.1 eV for each of its atoms, and seldom by over 0.3. Alloys and other metal-rich compounds of Fe are left out in r²SCAN+U, and one of them might lower the mixture."]}, "run_times": {"this_property": ["HSE06 single point with band energies (60 atoms, 12 k-points, bands at 6 k-points, spin-polarised): 2.8 min on 32 vCPUs (AMD EPYC).", "r²SCAN+U single point with independent-particle optics (60 atoms, 60 k-points, 30-point k-mesh for the optics, 581 bands, k·p interpolation between the k-points, spin-polarised): 9.5 min on 16 vCPUs (AMD EPYC).", "r²SCAN+U single point with independent-particle optics (60 atoms, 60 k-points, 1 k-point for the optics, 236 empty bands, spin-polarised): 10 min on 16 vCPUs (AMD EPYC).", "Together these used 6.7 vCPU-hours."]}}